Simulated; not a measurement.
{"material": "Mo₃Os on Si(111)", "family": "metallic compounds on silicon and germanium", "design": {"semiconductor": "Si", "face": "(111)", "contact": "Mo3Os"}, "name": "Mo₃Os on Si(111)", "semiconductor": "Si", "semiconductor_face": "(111)", "contact": "Mo3Os", "contact_structure": "relaxed from COD 1538575", "contact_space_group": "Pm-3n", "spin": "none, so any magnetic order is left out", "terminating_element": null, "segregated_element": null, "method": "Periodic cells of alternating semiconductor and contact, each with two interfaces and its own orientation of the contact, which takes the strain. The learned potential PET-MAD chose each cell's endings and arrangement. Our DFT code then relaxed all but the semiconductor's middle in r²SCAN (PAW, 480 eV). A barrier joins r²SCAN's Fermi level to the bulk's HSE06 band edges through the electrostatic potential in that middle, with spin–orbit coupling in the valence edge. It and the interface energy are means of the cell's two interfaces. The interface energy is against the bulk semiconductor and the strained contact, whose strain energy is the learned potential's, at the chemical potentials given, which are in the middle of any range that is left free, and against the pure element for any added atoms. That with no reservoir has each cell at the potentials that favour it least, of those that the two crystals allow. A relaxation has settled once its forces are under 0.12 eV/Å and the next step promises under 0.03 eV, or once they are under 0.35 eV/Å and two steps have gained under 0.03 eV.", "check_against_measurements": {"summary": "This method failed its comparison with measurements on such contacts. Against published barriers of 12 compound contacts on Si and Ge, half of them sputtered nitrides and most with one reading, it was 0.30 eV off (root mean square). The difference between two contacts was 0.36 eV off, which is worse than the 0.26 eV of predicting none, and had the right sign in only 7 of 18 pairs that differ by 0.2 eV or more. Three of the nitrides, including the worst miss, had an amorphous layer at the interface, which the calculation lacks, but it fails without them too. SiGe and interface energies are unchecked. So these values are this method's, and aren't known to be a real contact's.", "properties": {}}, "notes": ["every interface is clean and at 0 K; the search lets the outer 3 to 4 Å of each crystal mix, which for a reactive metal can take up most or all of the contact, as that may be only 11 Å thick", "the search is short and can miss the lowest arrangement, and the barriers have no image lowering or band bending", "the k-mesh is shifted to leave out the zone's centre, so states at a band's very edge aren't sampled; a negative barrier means that the Fermi level lies in the band, and its size is rough", "VASP supplied the band edges' small steps from the k-mesh to the true extrema, and the spin–orbit shift"], "caution": "Some of these results are doubtful; see the notes after them.", "electron_barrier_eV": 0.48, "hole_barrier_eV": 0.64, "hse06_band_gap_eV": 1.12, "interface_energy_J_per_m2": 0.31, "interface_energy_with_no_reservoir_J_per_m2": 0.31, "values_are": "means over the cells", "cells_without_a_result": 0, "barrier_standard_error_eV": 0.14, "barrier_standard_error_is": "from the 0.14 eV by which such a contact's cells usually scatter", "chemical_potentials_against_the_elements_eV": {"Si": 0.0, "Mo": 0.01, "Os": 0.01}, "cells": [{"contact_face": "(110)", "contact_strains_percent": [3.2, -5.2], "area_angstrom2": 102.5, "formula": "Mo73Os32Si121", "electron_barrier_eV": 0.48, "hole_barrier_eV": 0.64, "interface_energy_J_per_m2": 0.31, "depth_of_the_deepest_atom_whose_bonding_differs_from_the_bulks_angstrom": 4.0, "k_mesh": [4, 2, 1], "largest_force_eV_per_angstrom": 0.099, "relaxation_settled": true, "thickest_mixed_layer_angstrom": 1.8, "contact_atoms": 105, "contact_atoms_over_3.6_angstrom_from_the_semiconductors": 66, "structure_from_the_learned_potential": {"lattice_angstrom": [[0.0, 6.662, 0.0], [-15.386, 0.0, 0.0], [-6.045, -2.852, 37.993]], "species": ["Mo", "Mo", "Mo", "Mo", "Mo", "Mo", "Mo", "Mo", "Mo", "Mo", "Mo", "Mo", "Mo", "Mo", "Mo", "Mo", "Mo", "Mo", "Os", "Os", "Os", "Os", "Os", "Os", "Si", "Si", "Si", "Si", "Si", "Si", "Si", "Si", "Si", "Si", "Si", "Si", "Mo", "Si", "Si", "Si", "Si", "Si", "Si", "Si", "Si", "Si", "Si", "Si", "Si", "Si", "Si", "Si", "Si", "Si", "Si", "Si", "Si", "Si", "Si", "Si", "Si", "Si", "Si", "Si", "Si", "Si", "Si", "Si", "Si", "Si", "Si", "Si", "Si", "Si", "Si", "Si", "Si", "Si", "Si", "Si", "Si", "Si", "Si", "Si", "Si", "Si", "Si", "Si", "Si", "Si", "Si", "Si", "Si", "Si", "Si", "Si", "Si", "Si", "Si", "Si", "Si", "Si", "Si", "Si", "Si", "Si", "Si", "Si", "Si", "Si", "Si", "Si", "Si", "Si", "Si", "Si", "Si", "Si", "Si", "Si", "Si", "Si", "Si", "Si", "Si", "Si", "Si", "Si", "Si", "Si", "Si", "Si", "Si", "Os", "Os", "Si", "Si", "Si", "Si", "Si", "Si", "Si", "Si", "Si", "Si", "Si", "Si", "Si", "Os", "Os", "Os", "Os", "Os", "Os", "Mo", "Mo", "Mo", "Mo", "Mo", "Mo", "Mo", "Mo", "Mo", "Mo", "Mo", "Mo", "Mo", "Mo", "Mo", "Mo", "Mo", "Mo", "Os", "Os", "Os", "Os", "Os", "Os", "Mo", "Mo", "Mo", "Mo", "Mo", "Mo", "Mo", "Mo", "Mo", "Mo", "Mo", "Mo", "Mo", "Mo", "Mo", "Mo", "Mo", "Mo", "Os", "Os", "Os", "Os", "Os", "Os", "Mo", "Mo", "Mo", "Mo", "Mo", "Mo", "Mo", "Mo", "Mo", "Mo", "Mo", "Mo", "Mo", "Mo", "Mo", "Mo", "Mo", "Mo", "Os", "Os", "Os", "Os", "Os", "Os"], "cartesian_positions_angstrom": [[-13.451, 2.482, -14.432], [-5.766, 4.148, -14.375], [-0.646, 4.042, -14.389], [-10.881, 4.037, -14.397], [-8.33, 2.54, -14.352], [-3.199, 2.55, -14.336], [-9.602, 6.617, -13.75], [-1.919, 6.623, -13.74], [-14.721, 6.582, -13.655], [-12.179, 6.58, -13.664], [-4.499, 0.006, -13.621], [-7.026, 0.001, -13.633], [-5.763, 2.389, -12.668], [-13.45, 4.208, -12.677], [-0.66, 2.16, -12.582], [-10.863, 2.16, -12.593], [-8.358, 4.431, -12.564], [-3.162, 4.44, -12.548], [-13.452, 1.56, -11.824], [-0.511, 4.845, -11.808], [-11.009, 4.841, -11.814], [-3.31, 1.704, -11.766], [-8.219, 1.698, -11.776], [-5.763, 5.065, -11.684], [-9.804, 0.073, -11.222], [-1.724, 0.074, -11.213], [-7.534, 6.287, -10.705], [-3.994, 6.291, -10.702], [-14.774, 6.644, -10.637], [-12.132, 6.637, -10.639], [-1.898, 3.308, -10.511], [-9.623, 3.303, -10.514], [-12.229, 3.227, -10.511], [-14.671, 3.23, -10.511], [-6.998, 3.339, -10.504], [-4.534, 3.344, -10.497], [-5.767, 1.156, -9.953], [-7.702, 6.6, -8.304], [-3.828, 6.596, -8.297], [-15.307, 0.046, -8.295], [-11.607, 0.045, -8.294], [-13.457, 3.35, -8.31], [-5.76, 3.216, -8.225], [-1.883, 3.323, -8.185], [-9.642, 3.326, -8.186], [-1.901, 1.08, -7.495], [-9.628, 1.081, -7.495], [-3.853, 4.387, -7.467], [-7.671, 4.392, -7.471], [-15.358, 4.5, -7.458], [-11.556, 4.5, -7.46], [-5.764, 0.996, -7.425], [-13.457, 1.167, -7.427], [-5.77, 1.11, -5.104], [-7.693, 4.442, -5.104], [-1.923, 1.11, -5.104], [-3.846, 4.442, -5.104], [-13.462, 1.11, -5.104], [0.0, 4.442, -5.104], [-9.616, 1.11, -5.104], [-11.539, 4.442, -5.104], [-3.846, 2.221, -4.318], [-5.77, 5.552, -4.318], [0.0, 2.221, -4.318], [-1.923, 5.552, -4.318], [-11.539, 2.221, -4.318], [-13.462, 5.552, -4.318], [-7.693, 2.221, -4.318], [-9.616, 5.552, -4.318], [-3.846, 2.221, -1.963], [-5.77, 5.552, -1.963], [0.0, 2.221, -1.963], [-1.923, 5.552, -1.963], [-11.539, 2.221, -1.963], [-13.462, 5.552, -1.963], [-7.693, 2.221, -1.963], [-9.616, 5.552, -1.963], [-1.923, 3.331, -1.178], [-3.846, 0.0, -1.178], [-13.462, 3.331, -1.178], [0.0, 6.662, -1.178], [-9.616, 3.331, -1.178], [-11.539, 6.662, -1.178], [-5.77, 3.331, -1.178], [-7.693, 6.662, -1.178], [-1.923, 3.331, 1.178], [-3.846, 6.662, 1.178], [-13.462, 3.331, 1.178], [0.0, 6.662, 1.178], [-9.616, 3.331, 1.178], [-11.539, 6.662, 1.178], [-5.77, 3.331, 1.178], [-7.693, 6.662, 1.178], [0.0, 4.442, 1.963], [-1.923, 1.11, 1.963], [-11.539, 4.442, 1.963], [-13.462, 1.11, 1.963], [-7.693, 4.442, 1.963], [-9.616, 1.11, 1.963], [-3.846, 4.442, 1.963], [-5.77, 1.11, 1.963], [0.0, 4.442, 4.318], [-1.923, 1.11, 4.318], [-11.539, 4.442, 4.318], [-13.462, 1.11, 4.318], [-7.693, 4.442, 4.318], [-9.616, 1.11, 4.318], [-3.846, 4.442, 4.318], [-5.77, 1.11, 4.318], [-13.462, 5.552, 5.104], [0.0, 2.221, 5.104], [-9.616, 5.552, 5.104], [-11.539, 2.221, 5.104], [-5.77, 5.552, 5.104], [-7.693, 2.221, 5.104], [-1.923, 5.552, 5.104], [-3.846, 2.221, 5.104], [-2.03, 5.78, 7.349], [-0.119, 2.3, 7.411], [-9.672, 5.554, 7.461], [-5.76, 5.625, 7.462], [-11.518, 2.133, 7.468], [-3.888, 2.286, 7.472], [-13.534, 5.557, 7.5], [-7.694, 2.26, 7.51], [-7.724, 0.0, 8.193], [-2.01, 3.449, 8.235], [-13.402, 3.315, 8.215], [-5.771, 3.436, 8.269], [-11.592, 6.588, 8.371], [-9.654, 3.357, 8.3], [-0.087, 6.677, 8.377], [-3.895, 0.12, 8.381], [-2.065, 5.503, 9.719], [-15.046, 2.104, 9.746], [-7.65, 6.5, 10.521], [-10.502, 3.675, 10.517], [-8.021, 3.851, 10.59], [-13.119, 3.586, 10.561], [-5.504, 3.656, 10.603], [-2.895, 3.508, 10.662], [-0.289, 4.146, 10.669], [-11.526, 6.418, 10.815], [-3.081, 0.62, 10.945], [-0.496, 0.15, 10.976], [-13.55, 0.992, 11.133], [-5.466, 0.384, 11.282], [-9.393, 1.1, 11.514], [-9.441, 5.425, 11.845], [-6.995, 2.061, 11.827], [-11.612, 2.104, 11.899], [-4.058, 5.291, 11.895], [-14.02, 5.453, 11.854], [-1.52, 2.099, 11.944], [-6.716, 4.856, 12.658], [-4.288, 2.556, 12.658], [-14.346, 2.792, 12.785], [-1.456, 4.824, 12.774], [-11.764, 4.726, 12.935], [-9.226, 2.966, 13.009], [-0.238, 0.392, 13.738], [-7.993, 0.413, 13.814], [-2.828, 0.445, 13.763], [-13.066, 0.509, 13.812], [-10.54, 0.461, 13.87], [-5.429, 0.402, 13.845], [-6.683, 2.987, 14.476], [-4.124, 4.508, 14.444], [-1.541, 2.986, 14.501], [-11.822, 2.958, 14.602], [-14.377, 4.59, 14.53], [-9.213, 4.676, 14.656], [-4.108, 2.106, 15.461], [-9.242, 2.15, 15.564], [-14.401, 2.126, 15.499], [-6.669, 5.409, 15.498], [-11.826, 5.439, 15.54], [-1.56, 5.426, 15.49], [-6.688, 1.313, 16.37], [-11.813, 1.307, 16.44], [-1.549, 1.288, 16.342], [-4.093, 6.204, 16.341], [-9.239, 6.3, 16.47], [-14.368, 6.259, 16.381], [-5.392, 3.757, 17.255], [-10.531, 3.798, 17.294], [-0.28, 3.783, 17.262], [-2.838, 3.751, 17.242], [-7.951, 3.787, 17.29], [-13.108, 3.772, 17.279], [-6.67, 6.284, 18.173], [-11.813, 6.292, 18.214], [-1.553, 6.278, 18.168], [-4.119, 1.244, 18.143], [-9.247, 1.306, 18.251], [-14.377, 1.275, 18.191], [-4.115, 5.421, 19.042], [-9.24, 5.46, 19.093], [-14.378, 5.445, 19.062], [-6.676, 2.111, 19.065], [-11.816, 2.127, 19.096], [-1.554, 2.106, 19.04], [-6.68, 4.601, 19.967], [-11.813, 4.615, 19.977], [-1.555, 4.592, 19.956], [-4.112, 2.926, 19.938], [-9.242, 2.982, 20.011], [-14.38, 2.96, 19.978], [-5.393, 0.428, 20.86], [-10.526, 0.469, 20.906], [-0.268, 0.441, 20.865], [-2.831, 0.425, 20.853], [-7.959, 0.45, 20.884], [-13.094, 0.463, 20.894], [-6.668, 2.894, 21.753], [-11.807, 2.948, 21.771], [-1.56, 2.887, 21.74], [-4.115, 4.602, 21.733], [-9.258, 4.681, 21.786], [-14.359, 4.666, 21.761], [-4.114, 2.085, 22.615], [-9.26, 2.111, 22.661], [-14.357, 2.103, 22.644], [-6.661, 5.442, 22.644], [-11.812, 5.488, 22.647], [-1.565, 5.437, 22.63]]}, "structure_relaxed_in_r2scan": {"lattice_angstrom": [[0.0, 6.662, 0.0], [-15.386, 0.0, 0.0], [-6.053, -2.806, 38.014]], "species": ["Mo", "Mo", "Mo", "Mo", "Mo", "Mo", "Mo", "Mo", "Mo", "Mo", "Mo", "Mo", "Mo", "Mo", "Mo", "Mo", "Mo", "Mo", "Os", "Os", "Os", "Os", "Os", "Os", "Si", "Si", "Si", "Si", "Si", "Si", "Si", "Si", "Si", "Si", "Si", "Si", "Mo", "Si", "Si", "Si", "Si", "Si", "Si", "Si", "Si", "Si", "Si", "Si", "Si", "Si", "Si", "Si", "Si", "Si", "Si", "Si", "Si", "Si", "Si", "Si", "Si", "Si", "Si", "Si", "Si", "Si", "Si", "Si", "Si", "Si", "Si", "Si", "Si", "Si", "Si", "Si", "Si", "Si", "Si", "Si", "Si", "Si", "Si", "Si", "Si", "Si", "Si", "Si", "Si", "Si", "Si", "Si", "Si", "Si", "Si", "Si", "Si", "Si", "Si", "Si", "Si", "Si", "Si", "Si", "Si", "Si", "Si", "Si", "Si", "Si", "Si", "Si", "Si", "Si", "Si", "Si", "Si", "Si", "Si", "Si", "Si", "Si", "Si", "Si", "Si", "Si", "Si", "Si", "Si", "Si", "Si", "Si", "Si", "Os", "Os", "Si", "Si", "Si", "Si", "Si", "Si", "Si", "Si", "Si", "Si", "Si", "Si", "Si", "Os", "Os", "Os", "Os", "Os", "Os", "Mo", "Mo", "Mo", "Mo", "Mo", "Mo", "Mo", "Mo", "Mo", "Mo", "Mo", "Mo", "Mo", "Mo", "Mo", "Mo", "Mo", "Mo", "Os", "Os", "Os", "Os", "Os", "Os", "Mo", "Mo", "Mo", "Mo", "Mo", "Mo", "Mo", "Mo", "Mo", "Mo", "Mo", "Mo", "Mo", "Mo", "Mo", "Mo", "Mo", "Mo", "Os", "Os", "Os", "Os", "Os", "Os", "Mo", "Mo", "Mo", "Mo", "Mo", "Mo", "Mo", "Mo", "Mo", "Mo", "Mo", "Mo", "Mo", "Mo", "Mo", "Mo", "Mo", "Mo", "Os", "Os", "Os", "Os", "Os", "Os"], "cartesian_positions_angstrom": [[-13.471, 2.447, -14.468], [-5.785, 4.119, -14.397], [-0.688, 4.028, -14.405], [-10.841, 4.028, -14.406], [-8.366, 2.483, -14.355], [-3.176, 2.491, -14.361], [-9.631, 6.576, -13.747], [-1.9, 6.58, -13.746], [-14.731, 6.573, -13.608], [-12.185, 6.572, -13.612], [-4.487, -0.039, -13.589], [-7.05, -0.039, -13.596], [-5.763, 2.346, -12.633], [-13.459, 4.156, -12.665], [-0.675, 2.208, -12.642], [-10.858, 2.206, -12.65], [-8.367, 4.353, -12.58], [-3.162, 4.352, -12.585], [-13.456, 1.557, -11.863], [-0.483, 4.812, -11.852], [-11.05, 4.81, -11.85], [-3.265, 1.675, -11.824], [-8.266, 1.677, -11.821], [-5.759, 5.006, -11.71], [-9.78, -0.025, -11.208], [-1.738, -0.012, -11.204], [-7.529, 6.246, -10.727], [-3.993, 6.248, -10.72], [-14.705, 6.547, -10.62], [-12.212, 6.546, -10.621], [-1.891, 3.296, -10.522], [-9.644, 3.288, -10.524], [-12.205, 3.128, -10.508], [-14.713, 3.126, -10.51], [-7.033, 3.319, -10.525], [-4.493, 3.316, -10.524], [-5.764, 1.154, -10.019], [-7.686, 6.604, -8.324], [-3.847, 6.605, -8.322], [-15.318, 0.042, -8.306], [-11.604, 0.041, -8.306], [-13.462, 3.349, -8.324], [-5.77, 3.238, -8.279], [-1.896, 3.339, -8.197], [-9.643, 3.336, -8.198], [-1.917, 1.087, -7.506], [-9.618, 1.085, -7.507], [-3.87, 4.402, -7.459], [-7.67, 4.402, -7.459], [-15.358, 4.494, -7.452], [-11.566, 4.493, -7.453], [-5.769, 1.03, -7.429], [-13.461, 1.166, -7.429], [-5.77, 1.11, -5.104], [-7.693, 4.442, -5.104], [-1.923, 1.11, -5.104], [-3.846, 4.442, -5.104], [-13.462, 1.11, -5.104], [0.0, 4.442, -5.104], [-9.616, 1.11, -5.104], [-11.539, 4.442, -5.104], [-3.846, 2.221, -4.318], [-5.77, 5.552, -4.318], [0.0, 2.221, -4.318], [-1.923, 5.552, -4.318], [-11.539, 2.221, -4.318], [-13.462, 5.552, -4.318], [-7.693, 2.221, -4.318], [-9.616, 5.552, -4.318], [-3.846, 2.221, -1.963], [-5.77, 5.552, -1.963], [0.0, 2.221, -1.963], [-1.923, 5.552, -1.963], [-11.539, 2.221, -1.963], [-13.462, 5.552, -1.963], [-7.693, 2.221, -1.963], [-9.616, 5.552, -1.963], [-1.923, 3.331, -1.178], [-3.846, 0.0, -1.178], [-13.462, 3.331, -1.178], [0.0, 6.662, -1.178], [-9.616, 3.331, -1.178], [-11.539, 6.662, -1.178], [-5.77, 3.331, -1.178], [-7.693, 6.662, -1.178], [-1.923, 3.331, 1.178], [-3.846, 6.662, 1.178], [-13.462, 3.331, 1.178], [0.0, 6.662, 1.178], [-9.616, 3.331, 1.178], [-11.539, 6.662, 1.178], [-5.77, 3.331, 1.178], [-7.693, 6.662, 1.178], [0.0, 4.442, 1.963], [-1.923, 1.11, 1.963], [-11.539, 4.442, 1.963], [-13.462, 1.11, 1.963], [-7.693, 4.442, 1.963], [-9.616, 1.11, 1.963], [-3.846, 4.442, 1.963], [-5.77, 1.11, 1.963], [0.0, 4.442, 4.318], [-1.923, 1.11, 4.318], [-11.539, 4.442, 4.318], [-13.462, 1.11, 4.318], [-7.693, 4.442, 4.318], [-9.616, 1.11, 4.318], [-3.846, 4.442, 4.318], [-5.77, 1.11, 4.318], [-13.462, 5.552, 5.104], [0.0, 2.221, 5.104], [-9.616, 5.552, 5.104], [-11.539, 2.221, 5.104], [-5.77, 5.552, 5.104], [-7.693, 2.221, 5.104], [-1.923, 5.552, 5.104], [-3.846, 2.221, 5.104], [-1.999, 5.67, 7.358], [-0.143, 2.246, 7.408], [-9.663, 5.549, 7.46], [-5.74, 5.59, 7.458], [-11.514, 2.144, 7.473], [-3.86, 2.233, 7.469], [-13.552, 5.544, 7.507], [-7.679, 2.247, 7.498], [-7.703, -0.012, 8.178], [-2.011, 3.366, 8.314], [-13.382, 3.317, 8.257], [-5.746, 3.399, 8.275], [-11.594, 6.589, 8.363], [-9.62, 3.347, 8.305], [-0.114, 6.66, 8.37], [-3.852, 0.056, 8.334], [-2.1, 5.517, 9.755], [-15.082, 2.085, 9.722], [-7.639, 6.487, 10.498], [-10.521, 3.71, 10.498], [-8.0, 3.892, 10.531], [-13.089, 3.609, 10.567], [-5.468, 3.625, 10.617], [-2.921, 3.466, 10.669], [-0.275, 4.148, 10.66], [-11.478, 6.43, 10.801], [-3.042, 0.615, 11.059], [-0.501, 0.153, 10.999], [-13.531, 0.977, 11.078], [-5.514, 0.423, 11.336], [-9.362, 1.105, 11.528], [-9.423, 5.437, 11.804], [-6.99, 2.142, 11.885], [-11.6, 2.116, 11.898], [-4.107, 5.317, 11.95], [-14.042, 5.442, 11.886], [-1.472, 2.14, 12.009], [-6.742, 4.846, 12.664], [-4.264, 2.641, 12.685], [-14.328, 2.784, 12.745], [-1.54, 4.826, 12.706], [-11.757, 4.749, 12.925], [-9.255, 3.013, 12.951], [-0.285, 0.305, 13.736], [-8.0, 0.426, 13.819], [-2.847, 0.508, 13.798], [-13.093, 0.589, 13.762], [-10.545, 0.475, 13.82], [-5.426, 0.42, 13.877], [-6.644, 2.988, 14.479], [-4.092, 4.556, 14.455], [-1.508, 2.969, 14.522], [-11.838, 2.984, 14.611], [-14.414, 4.611, 14.508], [-9.227, 4.711, 14.608], [-4.118, 2.117, 15.504], [-9.248, 2.168, 15.535], [-14.442, 2.122, 15.508], [-6.665, 5.422, 15.523], [-11.887, 5.454, 15.526], [-1.607, 5.443, 15.526], [-6.707, 1.35, 16.399], [-11.79, 1.316, 16.432], [-1.554, 1.294, 16.372], [-4.157, 6.214, 16.404], [-9.248, 6.308, 16.469], [-14.343, 6.266, 16.391], [-5.416, 3.772, 17.238], [-10.552, 3.84, 17.258], [-0.297, 3.819, 17.26], [-2.859, 3.747, 17.245], [-7.977, 3.792, 17.248], [-13.127, 3.765, 17.262], [-6.711, 6.302, 18.202], [-11.844, 6.31, 18.226], [-1.561, 6.29, 18.198], [-4.101, 1.262, 18.179], [-9.292, 1.318, 18.225], [-14.398, 1.286, 18.203], [-4.128, 5.449, 19.068], [-9.251, 5.468, 19.11], [-14.397, 5.454, 19.082], [-6.698, 2.114, 19.073], [-11.829, 2.142, 19.115], [-1.553, 2.118, 19.07], [-6.692, 4.612, 19.952], [-11.83, 4.616, 19.959], [-1.545, 4.598, 19.949], [-4.136, 2.961, 19.932], [-9.22, 2.986, 19.979], [-14.401, 2.97, 19.965], [-5.408, 0.455, 20.872], [-10.542, 0.466, 20.908], [-0.283, 0.446, 20.899], [-2.85, 0.456, 20.879], [-7.976, 0.464, 20.902], [-13.11, 0.453, 20.908], [-6.668, 2.914, 21.746], [-11.818, 2.95, 21.777], [-1.592, 2.909, 21.739], [-4.125, 4.605, 21.746], [-9.31, 4.672, 21.778], [-14.344, 4.667, 21.772], [-4.127, 2.104, 22.662], [-9.288, 2.126, 22.656], [-14.356, 2.124, 22.638], [-6.67, 5.44, 22.62], [-11.821, 5.489, 22.689], [-1.594, 5.437, 22.626]]}}], "notes_on_the_results": {"notes": ["in its cell the two crystals have mixed, so the interface isn't abrupt: the barrier there is that of the mixed layer found, and not of the contact's own crystal and face, and the interface energy includes the heat of that reaction, as far as this thin cell and short search let it go"]}, "run_times": ["structure search with the learned potential PET-MAD, 2 runs (84 to 226 atoms): 349 to 1,268 s each on 16 vCPUs (AMD EPYC).", "r²SCAN relaxation in our DFT code (226 atoms): 388 s on 16 vCPUs (AMD EPYC).", "r²SCAN single point in our DFT code (226 atoms): 327 s on 60 vCPUs (AMD EPYC)."]}